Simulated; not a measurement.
{"formula": "Y2O3", "space_group": "Ia-3", "property": "point defect", "of": {"defect": "Li on Y's site", "site": ["Y", "8a", 0, 0, 0]}, "method": {"name": "DD-RSH-CAM supercell at one k-point, with the atoms relaxed from where r²SCAN left them after a search in PBEsol, and corrected for its size, with r²SCAN's changes of energy in a larger supercell of 160 atoms", "program": "VASP 6.6.1, with our DFT code for the band gap and the permittivities, and pydefect 0.10.1 for the correction", "known_error": "This sort of defect wasn't checked systematically, but donors' levels deeper than 0.1 eV were 0.4 eV from measured ones on average, and anion vacancies' 0.2 eV; those tests had no larger supercell and no relaxation in the hybrid. This method failed a later check on impurities of many sorts, though it would have passed without the cases in Ge. It missed 6 of 24 measured levels, and we allowed at most a fifth. With each missed one put at a band edge, it was off by 19% of the gap on average, and a guess of mid-gap by 28%. That leaves out 82 more, which it hadn't settled or hadn't been run for. Of the 17 in hosts other than Ge it missed 3, and was off by 14%, against that guess's 25%."}, "notes": ["This Li has no valence electron left to give once the defect's charge is −2, so at +2 the further holes are on the host's atoms. Only the nearest neighbours are listed, so longer bonds may be left out. An element's sites are numbered in the order in which the structure lists them.", "In our tests on nine oxides of Zn, Cd or main-group metals, DD-RSH-CAM's gap was always wider than the measured one, by 0.7 eV on average. So this gap may be too wide, and levels may lie nearer one edge or both than is given.", "The remaining notes are on the crystal's structure and ground state.", "The gap in r²SCAN is typically 20 to 30% too narrow, by our tests."], "caution": "Some of these results are doubtful; see the notes after them.", "values": {"host_band_gap_eV": 7.05, "stable_charges": null, "transition_levels": [{"charges": "+3/+2", "above_valence_band_eV": 1.59, "below_conduction_band_eV": 5.47}, {"charges": "+2/+1", "above_valence_band_eV": 2.13, "below_conduction_band_eV": 4.93}, {"charges": "+1/-1", "above_valence_band_eV": null, "below_conduction_band_eV": null}, {"charges": "-1/-2", "above_valence_band_eV": 2.66, "below_conduction_band_eV": 4.4}], "capture_of_a_carrier": {"charge_before": -1, "captures": "electron", "zero_phonon_line_eV": 4.4, "relaxation_energy_eV": 1.4, "mean_phonon_energy_meV": 50, "huang_rhys_factor": 28.2, "classical_barrier_to_nonradiative_capture_eV": 1.61, "emission_peak_if_radiative_eV": 3.0, "emission_width_at_300_K_eV": 0.72}}, "structure": {"cell": {"a": 10.61}, "sites": [["Y", "8a", 0, 0, 0], ["Y", "24d", 0.2826, 0, 0.25], ["O", "48e", 0.0983, 0.1408, 0.6299]], "relaxed_in": "r²SCAN", "starting_structure": "a measured one from the Crystallography Open Database"}, "ground_state": {"method": "r²SCAN", "program": "our DFT code", "energy_above_hull_meV_per_atom": 0, "magnetic_order": "none"}, "notes_on_the_results": {"notes": ["Charges from +4 to −2 were calculated, in a supercell of 80 atoms whose images lie 10.6 Å apart. There, at one mean-value k-point, away from Γ, VASP relaxed 93 defect structures with PBEsol, and then, with r²SCAN, the best at each charge that the defect held. A relaxation stops, often at its first step in the second functional, once it is predicted to gain under 4 meV more in the first or 8 meV in the second, and that gain is counted. One that runs out of steps may have up to 50 meV left. The size correction (after Kumagai and Oba) uses a static permittivity of 12.8. Each of two sites of Y had its own search through the charges. The numbers here are for the site Y1, on which the defect costs least in PBEsol at a charge of −2.", "VASP then relaxed the perfect cell and seven of the defect's structures in DD-RSH-CAM, on the same lattice. The perfect cell's atoms moved by up to 0.02 Å, which gained 0.07 eV, and the defect's structures were given the same moves beforehand. The valence-band top is the perfect cell's highest level, moved by r²SCAN's step from its k-point to the true top, and the gap of 7.1 eV is DD-RSH-CAM's by our DFT code. DD-RSH-CAM's share of exact exchange falls from 100% at short range to 27% at long range, which is the inverse of the crystal's electronic permittivity, and is half way between at 0.3 Å.", "The study in r²SCAN has these doubts. The closed shell at a charge of 0 came out unstable beside a stable open one, from whose structure it wasn't started. So a lower form or spin of it may have been missed, and its energy and levels aren't settled. By this method a hole also traps itself in the perfect crystal, by 0.51 eV, so no more than the rest of its depth binds it to the defect. The hybrid started only from its structures, so a level beside a charge of 0 isn't settled here either.", "With r²SCAN, VASP also relaxed the states that are stable or nearly so in a larger supercell, of 160 atoms whose images lie 15.0 Å apart, and corrected them likewise. That changed their energies by +0.08 eV at +2, +0.08 eV at +1, +0.02 eV at 0, −0.01 eV at −1 and +0.01 eV at −2. DD-RSH-CAM wasn't run in that cell, and its energies at those charges are given the same changes.", "As the Fermi level rises through the gap, the defect's charge seems to go from +3 to +2, then +1, then −1, then −2. (+3/+2) lies 1.59 eV above the valence-band top and 5.47 eV below the conduction-band bottom. (+2/+1) lies 2.13 eV above the valence-band top and 4.93 eV below the conduction-band bottom. (+1/−1) isn't settled, and came out 2.27 eV above the valence-band top and 4.79 eV below the conduction-band bottom. It takes more than one electron at once (negative U), and there the charge 0 lies 0.16 eV higher. (−1/−2) lies 2.66 eV above the valence-band top and 4.40 eV below the conduction-band bottom.", "Counting from the valence-band top, the study from r²SCAN's energies, in HSE06's gap of 5.7 eV, has (+2/+1) at 0.92 eV; (+1/−1) unsettled at 0.99 eV; (−1/−2) at 1.62 eV. That puts (+2/+1) 4.73 eV and (−1/−2) 4.04 eV below HSE06's conduction-band bottom. That study's energy at a charge of −1 isn't plain r²SCAN's, whose self-interaction tends to spread a carrier. The trapped hole's energy is taken from its orbital, as calculated in the same structure without that carrier. Not all of that study's levels are settled.", "At a charge of −2, it has 3 O at 2.15 to 2.26 Å, where Y had 6 O at 2.28 Å (of which 3 O are now 2.67 to 2.80 Å away), and lies 0.4 Å off the site. At a charge of −1, with one unpaired electron and 84% of the atoms' spin on one O, it has 3 O at 1.95 to 2.20 Å, where Y had 6 O at 2.28 Å (of which 3 O are now 2.77 to 3.03 Å away), and lies 0.5 Å off the site. At a charge of +1, with one unpaired electron and 92% of the atoms' spin on two O, it has 4 O at 1.94 to 2.16 Å, where Y had 6 O at 2.28 Å (of which 2 O are now 2.78 to 2.97 Å away), and lies 0.7 Å off the site, and one O atom has moved 1.6 Å off its site, and two O have formed a bond of 1.31 Å. At a charge of +2, it has 4 O at 1.98 to 2.02 Å, where Y had 6 O at 2.28 Å (of which 2 O are now 2.64 to 2.77 Å away), and lies 0.8 Å off the site, and one O atom has moved 2.1 Å off its site, and two O have formed a bond of 1.42 Å. At a charge of +3, with one unpaired electron and 83% of the atoms' spin on one O, it has 4 O at 1.95 to 2.16 Å, where Y had 6 O at 2.28 Å (of which 2 O are now 2.52 to 2.84 Å away), and lies 0.9 Å off the site, and one O atom has moved 2.1 Å off its site, and two O have formed a bond of 1.41 Å.", "At a charge of 0 it can rearrange, but the best such structure that was found misses being stable by 0.16 eV where it comes nearest: it has 5 O at 2.00 to 2.48 Å, where Y had 6 O at 2.28 Å (of which 1 O is now 2.67 Å away), and lies 0.4 Å off the site, and one O atom has moved 1.0 Å towards the defect's site, and two O have formed a bond of 1.49 Å.", "The defect's own relaxation in DD-RSH-CAM gained 0.45 eV at +3, 0.21 eV at +2, 0.36 eV at +1, 0.14 eV at 0, 0.78 eV at −1 and 0.02 eV at −2. With self-interaction taken out, the study in r²SCAN traps a hole 1.62 eV from the valence-band top, at a charge of −1. Methods can differ by half an eV or more on such a carrier, even on one structure.", "At a charge of −1 the defect can capture an electron from the conduction-band bottom, which frees 4.40 eV. The atoms then move, by 2.8 amu^½ Å in mass-weighted distance, and give 1.40 eV to phonons, so the emission peaks at 3.00 eV. Of that relaxation, 0.34 eV is the correction for the cell's size, mostly for the ions' polarisation beyond it. The motion and its forces are only those within the cell. By the forces that set off that motion, the phonons' mean energy is 50 meV, and so the Huang–Rhys factor is 28. That makes the band 0.62 eV wide at half its height in the cold, and 0.72 eV at 300 K. The two states' parabolas cross 1.6 eV up, which is the classical barrier to capture without light. Any error in DD-RSH-CAM's gap passes into these energies. Stiff modes rule the phonons' mean energy, so the Huang–Rhys factor is a lower bound. This hybrid's light wasn't checked against measurement.", "At a charge of +2 at least one starting structure didn't settle, or rearranged the whole cell, and is left out.", "The levels on the other site are only for information, and are from r²SCAN's energies in the first supercell, counted from HSE06's valence-band top. On Y2 it costs 0.02 eV less in mid-gap, and has (+2/+1) at 0.53 eV; (+1/−1) unsettled at 1.17 eV; (−1/−2) at 1.68 eV.", "This defect has no settled list of stable charges in r²SCAN, HSE06 or DD-RSH-CAM, so the functionals aren't compared on those, or on whether it has donor or acceptor levels. Of the levels that can be compared, (+3/+2) differs most: HSE06 and DD-RSH-CAM put it 5% and 23% of the way up their gaps, and differ by 18% of the gap. Levels that aren't settled in r²SCAN, HSE06 or DD-RSH-CAM are left out of this comparison, and the functionals may differ more on those. These results aren't independent: each hybrid starts from r²SCAN's structures and spins and tries no other charge, and r²SCAN takes HSE06's band edges.", "Across a series of dopants on Y's site in this crystal, r²SCAN, HSE06 and DD-RSH-CAM mostly agree on the trend of the levels that all three give as values. Among 10 dopants, 11 pairs of those levels have the same charges and lie at least 5% of the gap apart in some functional, and all three put 9 of these pairs in the same order. That leaves out any level that one of them doesn't settle, on which they may agree less. On whether a dopant can turn positive, negative, both or neither anywhere in the gap, they agree for 6 of the 8 whose stable charges all three give.", "The remaining notes are on the crystal's structure and ground state.", "Only estimates put some other structures of this formula higher, so one may still be lower. They rest partly on a stored DFT result in ABINIT's r²SCAN, shifted by a fit to the scale of our DFT code's r²SCAN, and partly on structures that a learned potential relaxed, and DFT didn't."]}, "run_times": {"this_property": ["Our DFT code, r²SCAN DFPT permittivity and Born charges with their ground state (40 atoms, 3×3×3 k-mesh, further k-points of its own for the field's response): 73 s on 4 vCPUs (AMD EPYC 9R45).", "Our DFT code, RPA@r²SCAN dielectric matrix at one q-point with its ground state (40 atoms, 1 k-point, 2,492 empty bands, 100 eV screening cutoff): 53 s on 16 vCPUs (AMD EPYC).", "Our DFT code, DD-RSH-CAM single point (40 atoms, 2×2×2 k-mesh): 71 s on 16 vCPUs (AMD EPYC).", "Our DFT code, DD-RSH-CAM's screened stand-in single point with band energies (40 atoms, 2×2×2 k-mesh, bands at 2 k-points): 2.0 min on 16 vCPUs (AMD EPYC).", "Our DFT code, r²SCAN single point (40 atoms, 3×3×3 k-mesh): 11 s on 4 vCPUs (Intel Xeon 6975P-C).", "Our DFT code, HSE06 single point with band energies (40 atoms, 2×2×2 k-mesh, bands at 2 k-points): 1.7 min on 16 vCPUs (AMD EPYC).", "Our DFT code, r²SCAN single point with band energies (40 atoms, 32 k-points, bands at 4 k-points): 79 s on 4 vCPUs (AMD EPYC 7R43).", "Our DFT code, r²SCAN DFPT Γ-point phonons, permittivity and Born charges with their ground state (40 atoms, 3×3×3 k-mesh, further k-points of its own for the field's response): 6 s on one H100 GPU.", "pydefect, finite-size charge corrections, 116 runs: 2 to 6 s each on 4 vCPUs, summing to 5.0 min.", "Its runs, timed or not, include those on the perfect crystal, and the semilocal search for the defect's structures."]}}